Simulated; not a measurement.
{"material": "P2₁/m TaSe₃(001) on Fd-3m LiZn(110)", "family": "joints between two conductors", "design": {"substrate": "LiZn", "film": "TaSe3", "fit": 1}, "method": "One abrupt interface between two stoichiometric slabs in vacuum, at 0 K, with the film strained to the substrate. Indices are on the axes of each space group's standard setting. Each crystal was relaxed beforehand in r²SCAN+rVV10 in VASP. The learned potential PET-MAD ranked its faces and endings, and with D3 chose the arrangement, and but for magnetic metals and some other magnets set the film's thinning and inner displacements and each slab's far face, which DFT holds as they are. r²SCAN+rVV10 in our DFT code (PAW, 480 eV, dipole correction) relaxed up to 6 Å on each side of the interface, and the same atoms of each slab alone, for up to three pairs of endings. The values are those of the pair with the highest work of separation less the cost of its two cuts, which is the potential's less what the bare slabs gain in DFT.", "check_against_measurements": {"summary": "The works were compared with published values for 30 pairs. The 6 pairs of solid elements, whose values rest on estimated surface energies, were 0.27 J/m² off (root mean square), but the 24 of a metal on a carbide, nitride or boride, mostly measured as liquid drops and then raised by 28% (the median by which the solid metals' calculated surface energies exceed their liquids' measured surface tensions), were 1.3 J/m² too high on average, and their differences hardly beat predicting none (1.15 against 1.26 J/m²). The work functions of 41 faces, nearly all of elements, were 0.31 eV off, and 0.11 eV too low on average. Works between other compounds, and the distance, are unchecked. About a fifth of the library was added after this comparison: most of its magnets, ordered alloys and semimetals, every crystal of over 24 atoms, and those with Pr, Nd or a noble gas.", "properties": {"work of separation": {"bar": "missed, with an error in a change of 1.18 J/m², against a bar of 0.45 and 1.44 for predicting no change", "least_change_taken_as_resolved": "1.45 J/m²"}, "contact potential": {"bar": "missed, with an error in a change of 0.41 eV, against a bar of 0.30 and 0.82 for predicting no change", "least_change_taken_as_resolved": "0.45 eV"}}}, "warnings": ["Nothing tests how far the two crystals would react in time, or whether this interface could be grown. Other faces, endings or oxygen contents can give very different values."], "caution": "Some of these results are doubtful; see the notes after them.", "substrate": {"formula": "LiZn", "space_group": "Fd-3m", "lattice_lengths_A": [6.076, 6.076, 6.076], "face": "(110)", "cells_in_the_ending": 1, "outer_planes_before_relaxing": "Li₂Zn₂, Li₂Zn₂ at 2.1 Å", "on_the_relaxed_bare_face": "each element's outermost atom lies at a depth of 0.0 Å for Li and 0.3 Å for Zn", "bare_work_function_eV": 3.81}, "film": {"formula": "TaSe3", "space_group": "P2_1/m", "lattice_lengths_A": [9.876, 3.516, 10.539], "face": "(001)", "cells_in_the_ending": 1, "outer_planes_before_relaxing": "Se, Se₂ at 0.6 Å, Ta at 1.1 Å, Ta at 2.5 Å", "on_the_relaxed_bare_face": "each element's outermost atom lies at a depth of 0.0 Å for Se and 1.5 Å for Ta", "note": "The lattice lengths are the unstrained crystal's, and the bare levels the strained film's.", "bare_work_function_eV": 5.69}, "fit": "3 cells of TaSe₃(001) on 4 of LiZn(110), with [010] along [1-1-1], in 104.4 Å² and 192 atoms; the film is strained by +0.5% and −0.2% in the plane and +0.5% along its normal", "values": {"work_of_separation_J_per_m2": 1.39, "shortest_distance_across_A": 2.41, "contact_potential_eV": 1.88}, "standard_errors": {}, "definitions": {"work_of_separation_J_per_m2": "The energy to part the interface into two relaxed slabs, with the film still strained.", "shortest_distance_across_A": "The shortest distance between an atom of the substrate and one of the film.", "contact_potential_eV": "The film's work function less the substrate's, on the bare faces that join."}, "search": ["the learned potential PET-MAD, with D3's dispersion, relaxed 32 placings, and has a work of separation of 1.45 J/m² for this one", "LiZn ends, before relaxing and in one cell of its face, in Li₂Zn₂, Li₂Zn₂ at 2.1 Å", "TaSe₃ ends, before relaxing and in one cell of its face, in Se, Se₂ at 0.6 Å, Ta at 1.1 Å, Ta at 2.5 Å"], "other_endings": [], "bonding": "shortest distance across 2.41 Å (Se–Li, the film's atom first); contacts within 1.17 times their covalent radii and 0.7 Å of both atoms' shortest: Se–Li 11.5 per nm² at 2.41–2.79 Å, Se–Zn 5.7 per nm² at 2.50–2.64 Å, Ta–Li 1.0 per nm² at 3.20 Å", "structure": {"cell_A": [[8.593, 6.076, 0.0], [-8.593, 6.076, 0.0], [0.0, 0.0, 44.8]], "symbols": "Li Li Zn Zn Li Li Zn Zn Li Li Zn Zn Li Li Zn Zn Li Li Zn Zn Li Li Zn Zn Li Li Zn Zn Li Li Zn Zn Li Li Zn Zn Li Li Zn Zn Li Li Zn Zn Li Li Zn Zn Li Li Zn Zn Li Li Zn Zn Li Li Zn Zn Li Li Zn Zn Li Li Zn Zn Li Li Zn Zn Li Li Zn Zn Li Li Zn Zn Li Li Zn Zn Li Li Zn Zn Li Li Zn Zn Li Li Zn Zn Se Se Se Ta Ta Se Se Se Se Se Se Ta Ta Se Se Se Se Se Se Ta Ta Se Se Se Se Se Se Ta Ta Se Se Se Se Se Se Ta Ta Se Se Se Se Se Se Ta Ta Se Se Se Se Se Se Ta Ta Se Se Se Se Se Se Ta Ta Se Se Se Se Se Se Ta Ta Se Se Se Se Se Se Ta Ta Se Se Se Se Se Se Ta Ta Se Se Se Se Se Se Ta Ta Se Se Se", "substrate_atoms": 96, "positions_from_the_learned_potential_A": [[4.3, 4.68, 6.62], [-2.15, 8.99, 6.62], [-2.15, 6.2, 6.89], [-4.3, 7.48, 6.9], [-2.15, 7.67, 8.97], [-4.3, 6.0, 8.97], [4.3, 3.08, 8.8], [-2.15, 10.6, 8.8], [4.3, 4.52, 11.0], [-2.15, 9.15, 10.99], [6.45, 6.05, 10.96], [-4.3, 7.62, 10.96], [-2.16, 7.63, 13.0], [-4.29, 6.11, 13.03], [4.29, 3.06, 13.15], [6.45, 4.56, 13.18], [4.31, 4.72, 15.23], [-2.14, 8.88, 15.27], [-2.17, 6.16, 15.08], [-4.33, 7.52, 15.2], [-1.98, 8.39, 18.9], [-4.34, 6.19, 17.63], [4.28, 3.1, 17.09], [-2.18, 10.53, 17.08], [0.0, 4.68, 6.62], [2.15, 2.92, 6.62], [-6.44, 6.2, 6.89], [0.0, 1.4, 6.9], [2.15, 1.59, 8.97], [0.0, 12.08, 8.97], [-0.0, 3.08, 8.8], [2.15, 4.52, 8.8], [0.0, 4.52, 11.0], [2.15, 3.07, 10.99], [2.15, 6.05, 10.96], [0.0, 1.55, 10.96], [2.15, 1.53, 13.06], [-0.01, 0.06, 13.08], [-0.02, 3.01, 13.14], [2.13, 4.55, 13.11], [-0.07, 4.65, 15.16], [2.12, 3.01, 15.23], [-6.46, 6.21, 15.24], [-0.02, 1.48, 15.32], [2.05, 1.69, 17.55], [-0.01, 11.93, 17.55], [-0.01, 3.24, 17.17], [2.15, 4.55, 17.22], [0.0, 10.75, 6.62], [2.15, 8.99, 6.62], [2.15, 6.2, 6.89], [0.0, 7.48, 6.9], [2.15, 7.67, 8.97], [0.0, 6.0, 8.97], [-0.0, 9.15, 8.8], [2.15, 10.6, 8.8], [0.0, 10.6, 11.0], [2.15, 9.15, 10.99], [-6.44, 6.05, 10.96], [0.0, 7.62, 10.96], [2.14, 7.53, 13.02], [-0.02, 6.03, 12.99], [0.01, 9.13, 13.08], [-6.44, 4.61, 13.11], [0.0, 10.76, 15.14], [2.12, 8.98, 15.04], [2.09, 6.07, 15.19], [0.02, 7.51, 15.04], [2.17, 7.63, 17.35], [-0.25, 6.23, 17.4], [-0.04, 9.16, 16.96], [2.13, 10.53, 16.95], [-4.29, 4.68, 6.62], [-2.15, 2.92, 6.62], [6.45, 6.2, 6.89], [4.3, 7.48, 6.9], [-2.15, 1.59, 8.97], [4.3, 6.0, 8.97], [-4.3, 3.08, 8.8], [-2.15, 4.52, 8.8], [-4.29, 4.52, 11.0], [-2.15, 3.07, 10.99], [-2.15, 6.05, 10.96], [4.3, 7.62, 10.96], [6.42, 7.57, 13.08], [4.29, 6.09, 13.07], [4.27, 9.09, 13.11], [-2.18, 4.51, 13.09], [-4.32, 4.68, 15.13], [-2.22, 2.89, 15.23], [6.43, 6.2, 15.32], [4.21, 7.46, 15.3], [-1.98, 1.67, 17.87], [4.34, 5.89, 17.99], [-4.23, 3.1, 17.09], [-2.19, 4.51, 17.0], [-0.85, 0.77, 38.18], [-2.63, 3.29, 37.39], [-2.81, 6.57, 37.13], [-0.1, 2.75, 36.72], [-3.72, 4.83, 35.39], [-0.96, 0.93, 35.05], [-3.4, 7.4, 34.85], [-1.22, 4.33, 34.69], [-3.68, 4.76, 32.65], [-1.51, 1.7, 32.52], [-3.91, 8.11, 32.25], [-1.18, 4.27, 31.94], [-4.78, 6.32, 30.54], [-2.07, 2.45, 30.22], [-2.25, 5.77, 29.94], [-4.3, 8.68, 29.45], [-4.58, 6.04, 27.75], [-0.91, 0.84, 27.25], [-1.07, 4.16, 26.97], [-4.1, 8.4, 26.65], [-1.98, 2.35, 25.25], [-4.98, 6.6, 24.95], [-1.65, 4.92, 24.65], [0.52, 1.85, 24.54], [-1.89, 2.25, 22.5], [-5.44, 7.24, 22.5], [-2.2, 5.66, 22.17], [0.64, 1.7, 21.79], [-3.02, 3.83, 20.52], [2.63, 1.95, 20.0], [-0.5, 3.3, 19.78], [-2.34, 5.94, 19.06], [4.88, 4.82, 38.18], [3.1, 7.34, 37.39], [-5.67, 4.55, 37.13], [5.63, 6.81, 36.72], [2.01, 8.88, 35.39], [4.77, 4.99, 35.05], [-6.26, 5.38, 34.85], [4.51, 8.38, 34.69], [2.05, 8.82, 32.65], [4.22, 5.75, 32.52], [-6.77, 6.09, 32.25], [4.55, 8.32, 31.94], [0.95, 10.37, 30.54], [3.66, 6.5, 30.22], [-5.11, 3.75, 29.94], [-7.16, 6.65, 29.45], [1.15, 10.09, 27.75], [4.82, 4.89, 27.25], [4.65, 8.21, 26.97], [-6.97, 6.37, 26.65], [3.75, 6.4, 25.25], [0.75, 10.66, 24.95], [4.07, 8.98, 24.65], [6.25, 5.9, 24.54], [3.81, 6.28, 22.5], [0.29, 11.3, 22.51], [-5.03, 3.64, 22.19], [6.36, 5.78, 21.82], [2.67, 7.87, 20.6], [8.28, 6.08, 20.01], [5.19, 7.38, 19.85], [-5.34, 3.97, 19.23], [2.01, 2.8, 38.18], [0.23, 5.31, 37.39], [0.06, 8.6, 37.13], [2.76, 4.78, 36.72], [-0.86, 6.85, 35.39], [1.9, 2.96, 35.05], [-0.53, 9.43, 34.85], [1.64, 6.35, 34.69], [-0.82, 6.79, 32.65], [1.36, 3.72, 32.52], [-1.04, 10.14, 32.25], [1.68, 6.29, 31.94], [-1.91, 8.34, 30.54], [0.79, 4.47, 30.22], [0.62, 7.8, 29.94], [-1.43, 10.7, 29.45], [-1.72, 8.06, 27.75], [1.96, 2.86, 27.25], [1.79, 6.19, 26.97], [-1.24, 10.43, 26.65], [0.89, 4.38, 25.25], [-2.11, 8.63, 24.95], [1.21, 6.95, 24.65], [3.39, 3.87, 24.54], [0.96, 4.26, 22.49], [-2.61, 9.31, 22.51], [0.66, 7.69, 22.21], [3.48, 3.72, 21.79], [-0.17, 5.84, 20.58], [5.41, 4.1, 19.96], [2.32, 5.34, 19.76], [0.48, 7.97, 19.15]], "relaxed_positions_A": [[4.3, 4.68, 6.62], [-2.15, 8.99, 6.62], [-2.15, 6.2, 6.89], [-4.3, 7.48, 6.9], [-2.15, 7.67, 8.97], [-4.3, 6.0, 8.97], [4.3, 3.08, 8.8], [-2.15, 10.6, 8.8], [4.3, 4.52, 11.0], [-2.15, 9.15, 10.99], [6.45, 6.05, 10.96], [-4.3, 7.62, 10.96], [-2.15, 7.63, 13.02], [-4.29, 6.09, 13.01], [4.29, 3.09, 13.18], [6.45, 4.56, 13.23], [4.3, 4.76, 15.23], [-2.16, 8.87, 15.29], [-2.19, 6.15, 15.14], [-4.35, 7.53, 15.15], [-1.95, 8.39, 19.04], [-4.26, 6.22, 17.49], [4.28, 3.11, 17.07], [-2.19, 10.54, 17.09], [0.0, 4.68, 6.62], [2.15, 2.92, 6.62], [-6.44, 6.2, 6.89], [0.0, 1.4, 6.9], [2.15, 1.59, 8.97], [0.0, 12.08, 8.97], [-0.0, 3.08, 8.8], [2.15, 4.52, 8.8], [0.0, 4.52, 11.0], [2.15, 3.07, 10.99], [2.15, 6.05, 10.96], [0.0, 1.55, 10.96], [2.15, 1.54, 13.07], [-0.01, 0.06, 13.09], [-0.02, 3.02, 13.18], [2.13, 4.55, 13.15], [-0.07, 4.65, 15.21], [2.11, 3.02, 15.24], [-6.46, 6.22, 15.25], [-0.02, 1.49, 15.34], [2.07, 1.69, 17.54], [-0.03, 11.99, 17.53], [-0.01, 3.23, 17.23], [2.12, 4.57, 17.24], [0.0, 10.75, 6.62], [2.15, 8.99, 6.62], [2.15, 6.2, 6.89], [0.0, 7.48, 6.9], [2.15, 7.67, 8.97], [0.0, 6.0, 8.97], [-0.0, 9.15, 8.8], [2.15, 10.6, 8.8], [0.0, 10.6, 11.0], [2.15, 9.15, 10.99], [-6.44, 6.05, 10.96], [0.0, 7.62, 10.96], [2.12, 7.56, 13.02], [-0.03, 6.02, 13.0], [0.0, 9.15, 13.12], [-6.44, 4.6, 13.15], [-0.0, 10.77, 15.15], [2.12, 9.0, 15.07], [2.09, 6.11, 15.18], [0.0, 7.5, 15.06], [2.17, 7.62, 17.36], [-0.27, 6.24, 17.39], [-0.04, 9.17, 16.99], [2.12, 10.57, 16.99], [-4.29, 4.68, 6.62], [-2.15, 2.92, 6.62], [6.45, 6.2, 6.89], [4.3, 7.48, 6.9], [-2.15, 1.59, 8.97], [4.3, 6.0, 8.97], [-4.3, 3.08, 8.8], [-2.15, 4.52, 8.8], [-4.29, 4.52, 11.0], [-2.15, 3.07, 10.99], [-2.15, 6.05, 10.96], [4.3, 7.62, 10.96], [6.42, 7.59, 13.08], [4.29, 6.1, 13.07], [4.27, 9.1, 13.15], [-2.19, 4.51, 13.13], [-4.33, 4.66, 15.15], [-2.2, 2.91, 15.24], [6.44, 6.23, 15.31], [4.22, 7.49, 15.31], [-2.06, 1.68, 17.75], [4.33, 5.95, 17.92], [-4.27, 3.1, 17.16], [-2.2, 4.48, 17.06], [-0.83, 0.74, 38.21], [-2.61, 3.26, 37.42], [-2.79, 6.54, 37.15], [-0.08, 2.73, 36.75], [-3.7, 4.8, 35.42], [-0.94, 0.91, 35.08], [-3.37, 7.38, 34.88], [-1.2, 4.3, 34.71], [-3.66, 4.74, 32.68], [-1.48, 1.67, 32.55], [-3.88, 8.08, 32.28], [-1.16, 4.24, 31.97], [-4.76, 6.29, 30.57], [-2.05, 2.42, 30.25], [-2.22, 5.74, 29.97], [-4.27, 8.65, 29.47], [-4.56, 6.01, 27.78], [-0.89, 0.81, 27.27], [-1.05, 4.14, 27.0], [-4.08, 8.37, 26.68], [-1.96, 2.32, 25.27], [-4.96, 6.58, 24.98], [-1.63, 4.9, 24.68], [0.54, 1.82, 24.57], [-1.87, 2.21, 22.51], [-5.43, 7.23, 22.53], [-2.17, 5.62, 22.15], [0.65, 1.66, 21.81], [-2.99, 3.79, 20.5], [2.6, 1.96, 20.03], [-0.48, 3.26, 19.79], [-2.36, 5.94, 19.09], [4.9, 4.79, 38.21], [3.12, 7.31, 37.42], [-5.65, 4.52, 37.15], [5.65, 6.78, 36.75], [2.03, 8.85, 35.42], [4.79, 4.96, 35.08], [-6.24, 5.35, 34.88], [4.53, 8.35, 34.71], [2.07, 8.79, 32.68], [4.24, 5.72, 32.55], [-6.75, 6.06, 32.28], [4.57, 8.29, 31.97], [0.97, 10.34, 30.57], [3.68, 6.47, 30.25], [-5.09, 3.72, 29.97], [-7.14, 6.62, 29.47], [1.17, 10.06, 27.78], [4.84, 4.86, 27.27], [4.68, 8.19, 27.0], [-6.94, 6.35, 26.68], [3.77, 6.37, 25.27], [0.77, 10.63, 24.98], [4.1, 8.95, 24.68], [6.27, 5.87, 24.57], [3.84, 6.24, 22.51], [0.3, 11.28, 22.54], [-5.0, 3.6, 22.18], [6.38, 5.75, 21.82], [2.7, 7.83, 20.58], [8.28, 6.05, 20.04], [5.22, 7.35, 19.85], [-5.35, 3.99, 19.28], [2.03, 2.77, 38.21], [0.25, 5.28, 37.42], [0.08, 8.57, 37.15], [2.79, 4.75, 36.75], [-0.84, 6.82, 35.42], [1.92, 2.93, 35.08], [-0.51, 9.4, 34.88], [1.67, 6.32, 34.71], [-0.8, 6.76, 32.68], [1.38, 3.7, 32.55], [-1.02, 10.11, 32.28], [1.71, 6.27, 31.97], [-1.89, 8.31, 30.57], [0.81, 4.44, 30.25], [0.64, 7.77, 29.97], [-1.41, 10.68, 29.47], [-1.7, 8.03, 27.78], [1.98, 2.83, 27.27], [1.81, 6.16, 27.0], [-1.22, 10.4, 26.68], [0.91, 4.35, 25.27], [-2.09, 8.6, 24.98], [1.23, 6.92, 24.68], [3.41, 3.84, 24.57], [0.99, 4.21, 22.5], [-2.59, 9.29, 22.52], [0.69, 7.64, 22.18], [3.49, 3.69, 21.8], [-0.14, 5.79, 20.55], [5.37, 4.13, 19.97], [2.34, 5.3, 19.76], [0.5, 7.97, 19.15]], "largest_force_eV_per_A": 0.042}, "notes_on_the_results": {"warnings": ["The joined cell has rearranged, moving an atom of Li in LiZn by 1.9 Å, and another search could end elsewhere."]}, "run_times": ["structure search with the learned potential PET-MAD and D3 (192 atoms): 279 s on 16 vCPUs (AMD EPYC).", "r²SCAN+rVV10 relaxation of a slab in our DFT code, 3 runs (96 to 192 atoms): 62 to 490 s each on 16 vCPUs (AMD EPYC, Intel Xeon).", "r²SCAN+rVV10 single point of a slab in our DFT code (192 atoms): 324 s on 60 vCPUs (AMD EPYC).", "r²SCAN+rVV10 single point of a slab in our DFT code, 2 runs (96 atoms): 56 to 262 s each on 16 vCPUs (AMD EPYC, Intel Xeon)."]}